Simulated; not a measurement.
{"formula": "TlPbF3", "space_group": "R3c", "property": "band gap", "method": {"name": "HSE06, without phonons or spin–orbit coupling, but for the values that name the coupling", "program": "dft", "known_error": "In our tests on ten halides of Tl or Pb, HSE06 without spin–orbit coupling missed the measured gap by 0.3 eV on average, either way."}, "notes": ["The change that spin–orbit coupling makes to the gap is from HSE06 made self-consistent with it.", "In our tests on five halides of Tl or Pb, HSE06's gap with the coupling was 0.4 to 1.0 eV narrower than the measured one.", "Coordinates of k are in the reciprocal axes of the conventional cell."], "structure": {"cell": {"a": 6.808, "c": 14.79}, "sites": [["Tl", "6a", 0, 0, 0], ["Pb", "6a", 0, 0, 0.248], ["F", "18b", 0.1125, 0.3988, 0.305]], "relaxed_in": "r²SCAN", "starting_structure": "a calculated one, made by putting other elements into a structure from the Materials Project or the Crystallography Open Database and relaxing it with the learned potential PET-OMat"}, "values": {"band_gap_eV": 4.72, "gap_type": "indirect", "valence_top_at": "Γ", "conduction_bottom_at": "zone-boundary point k = (0, 0.5, 1)", "least_direct_gap_eV": 4.89, "least_direct_gap_at": "zone-boundary point k = (0, 0.5, 1)", "band_gap_with_spin_orbit_eV": 4.41, "least_direct_gap_with_spin_orbit_eV": 4.59}, "ground_state": {"method": "r²SCAN", "program": "dft", "energy_above_hull_meV_per_atom": 26, "band_gap_eV": 4.03, "band_gap_with_spin_orbit_eV": 3.73, "magnetic_order": "none"}, "run_times": {"this_property": ["HSE06 single point with band energies, 2 runs (10 atoms, 3×3×3 k-mesh, bands at 3 k-points): 9 to 19 s each on 16 vCPUs.", "HSE06+SOC single point with band energies (10 atoms, 3×3×3 k-mesh, bands at 3 k-points): 71 s on 16 vCPUs (AMD EPYC).", "Together these used 26 vCPU-minutes."]}}